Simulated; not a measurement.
{"formula": "Sm3CoAlS7", "space_group": "P6_3", "property": "orbital make-up of the electronic states", "method": {"name": "r²SCAN, with Löwdin's projections of the states", "program": "our DFT code", "known_error": "In our tests on 61 crystals, our DFT code and VASP agreed within 0.05 eV on a centre and 1 point on a share nine times in ten, but another choice of orbitals often changes a share by 10 to 60% of itself, and typically moves a centre by 0.1 eV, or by 0.3 for an early metal's d and 0.7 for a metal's p."}, "notes": ["Our DFT code projects the states on free atoms' orbitals, made orthogonal by Löwdin's method, and our own script averages over energy, so counts and shares are approximate.", "A shell's centre is the mean energy of the middle 80% of its filled states, over all its element's atoms, and its marks are the means around their 10% and 90% points. Its count includes its share of the bonds, so a formally empty shell has one too.", "Energies are from the valence-band top, and states are counted down to −12 eV, or −17 for Sm 5d, Al 3p and S 3p. A shell may have gaps between its marks, so its centre is a mean and needn't be a level. Weight in a distant band can pull a mark far out, and the centre too.", "The shares of the highest filled and the lowest empty state are means over any states that are degenerate with them. Those within 0.3 eV can differ, since a flatter band nearby can outweigh that state.", "The rest of the states lies in shells that aren't named, such as most elements' outer s, or in no orbital, as between the atoms. Most metals' empty p shells aren't projected on, so their neighbours' counts and shares take in part of that weight.", "The d shell of Sm is wide enough to take in part of the neighbours' states, so its weight in the filled states can be too high.", "The remaining notes are on the crystal's structure and ground state.", "Sm is calculated as trivalent, with its 4f electrons held in the core, so their moment and levels are left out. Its PAW file is pslibrary's, regenerated with an added f projector that was set by agreement with VASP.", "Sm's empty 4f level may really lie below the conduction band, and narrow the gap.", "r²SCAN can choose the wrong magnetic order, or give one to a crystal that really has none."], "caution": "The crystal's structure or ground state is in some doubt; see the notes after the results.", "structure": {"cell": {"a": 9.764, "c": 6.179}, "sites": [["Sm", "6c", 0.1548, 0.3769, 0], ["Co", "2a", 0, 0, 0.3199], ["Al", "2b", "1/3", "2/3", 0.4243], ["S", "2b", "1/3", "2/3", 0.7845], ["S", "6c", 0.0988, 0.2323, 0.5857], ["S", "6c", 0.0928, 0.5698, 0.2755]], "relaxed_in": "r²SCAN", "starting_structure": "a calculated one from the Materials Project"}, "values": {"filled_shells": {"Sm 5d": {"electrons_per_atom": 1.8, "centre_eV": null, "lower_mark_eV": null, "upper_mark_eV": -1.3}, "Co 3d": {"electrons_per_atom": 7.4, "centre_eV": -2.45, "lower_mark_eV": -4.4, "upper_mark_eV": -0.4}, "Al 3p": {"electrons_per_atom": 1.6, "centre_eV": null, "lower_mark_eV": null, "upper_mark_eV": -2.1}, "S 3p": {"electrons_per_atom": 4.8, "centre_eV": -2.53, "lower_mark_eV": -4.5, "upper_mark_eV": -0.9}}, "shares_within_0.3_eV_of_the_valence_band_top_percent": {"S 3p": 60, "Co 3d": 33, "Sm 5d": 4, "the rest": 3}, "shares_within_0.3_eV_of_the_conduction_band_bottom_percent": {"Co 3d": 80, "S 3p": 12, "Sm 5d": 5, "the rest": 3}, "shares_of_the_highest_filled_state_percent": {"S 3p": 67, "Co 3d": 24, "Sm 5d": 5, "the rest": 4}, "shares_of_the_lowest_empty_state_percent": {"Co 3d": 81, "S 3p": 11, "Sm 5d": 4, "the rest": 4}}, "ground_state": {"method": "r²SCAN", "program": "our DFT code", "energy_above_hull_meV_per_atom": 16, "magnetic_order_without_4f_moments": "antiferromagnetic", "kind_of_order_is_decided_in_this_method": false}, "notes_on_the_results": {"notes": ["Part of Sm 5d lies far down, among the s bands, which pull its lower mark down to −11.8 eV, and can pull its centre too, which comes out at −3.76 eV, so neither is given as a value.", "Part of Al 3p lies far down, among the s bands, which pull its lower mark down to −12.4 eV, and can pull its centre too, which comes out at −6.79 eV, so neither is given as a value.", "The remaining notes are on the crystal's structure and ground state.", "In its magnetic order, a distortion shifts atoms by up to 0.02 Å, which is averaged out in the structure that is given.", "Without a U, the gap in r²SCAN of a compound with moments on an open d shell can be several times too narrow."]}, "run_times": {"this_property": ["Our DFT code, r²SCAN single point with density of states (48 atoms, 45 k-points, 216-point k-mesh for the density of states, spin-polarised): 34 min on 32 vCPUs (Intel Xeon)."]}}